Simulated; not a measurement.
{"formula": "FeNi6Zn5", "space_group": "Cmmm", "property": "Bader charges", "method": {"name": "r²SCAN, with Bader's analysis of the density", "program": "our DFT code", "known_error": "In our tests on over 100 crystals, our DFT code's and VASP's mean charges of an element differed by 0.01 e in the median, and by about 0.3 e at most, in perchlorates, where our DFT code's match a calculation with all the electrons."}, "notes": ["A Bader charge is not an oxidation state: in a salt it's usually smaller, and in an alloy it also counts how the atoms share the space.", "Our own script averages the atoms' charges, and gives any maximum of the density on a bond between two like atoms of a non-metal or metalloid to those atoms.", "Electrons between the atoms, as in an electride, count as an atom's unless the density has a maximum there.", "The remaining notes are on the crystal's structure and ground state.", "r²SCAN puts the magnetic metals Cr, Fe and Co too low in energy beside many of their compounds, so one that has been made can seem unstable, most of all where that element is among its competing phases.", "r²SCAN can give a metal moments that are too large, or that the real one lacks, and can choose the wrong order."], "caution": "The crystal's structure or ground state is in some doubt; see the notes after the results.", "structure": {"cell": {"a": 3.79, "b": 11.356, "c": 6.434}, "sites": [["Fe", "2a", 0, 0, 0], ["Ni", "4l", 0, 0.5, 0.2445], ["Ni", "8n", 0, 0.1655, 0.2484], ["Zn", "2d", 0, 0, 0.5], ["Zn", "4i", 0, 0.3331, 0], ["Zn", "4j", 0, 0.334, 0.5]], "relaxed_in": "r²SCAN", "starting_structure": "a calculated one from the Alexandria database"}, "values": {"mean_charges_e": {"Fe": 0.46, "Ni": -0.26, "Zn": 0.22}, "mean_basin_volumes_Å3": {"Fe": 10.7, "Ni": 12.0, "Zn": 11.1}}, "ground_state": {"method": "r²SCAN", "program": "our DFT code", "energy_above_hull_meV_per_atom": 20, "magnetic_order": "antiferromagnetic"}, "notes_on_the_results": {"notes": ["The remaining notes are on the crystal's structure and ground state.", "The crystal's relaxation moved far from the starting structure."]}, "run_times": {"this_property": ["Our DFT code, r²SCAN single point with Bader charges (24 atoms, 384 k-points, spin-polarised): 95 s on 16 vCPUs (Intel Xeon)."]}}